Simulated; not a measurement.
{"formula": "Ca3GaSb3", "space_group": "Cmce", "property": "orbital make-up of the electronic states", "method": {"name": "r²SCAN+rVV10, with Löwdin's projections of the states", "program": "our DFT code", "known_error": "In our tests on 61 crystals, our DFT code and VASP agreed within 0.05 eV on a centre and 1 point on a share nine times in ten, but another choice of orbitals often changes a share by 10 to 60% of itself, and typically moves a centre by 0.1 eV, or by 0.3 for an early metal's d and 0.7 for a metal's p."}, "notes": ["Our DFT code projects the states on free atoms' orbitals, made orthogonal by Löwdin's method, and our own script averages over energy, so counts and shares are approximate.", "A shell's centre is the mean energy of the middle 80% of its filled states, over all its element's atoms, and its marks are the means around their 10% and 90% points. Its count includes its share of the bonds, so a formally empty shell has one too.", "Energies are from the valence-band top, and states are counted down to −17 eV. A shell may have gaps between its marks, so its centre is a mean and needn't be a level. Weight in a distant band can pull a mark far out, and the centre too.", "The shares of the highest filled and the lowest empty state are means over any states that are degenerate with them. Those within 0.3 eV can differ, since a flatter band nearby can outweigh that state.", "The rest of the states lies in shells that aren't named, such as most elements' outer s, or in no orbital, as between the atoms. Most metals' empty p shells aren't projected on, so their neighbours' counts and shares take in part of that weight.", "The empty d shell of Ca is projected on for the shares, and not for the counts.", "The d shell of Ca is wide enough to take in part of the neighbours' states, so its weight in the filled states can be too high.", "These states are calculated without spin–orbit coupling, which would split Sb 5p, and could mix or swap the make-up of the band edges.", "The remaining notes are on the crystal's structure and ground state.", "The ground state's band edges weren't searched for again with spin–orbit coupling, so its gap with that may be too wide. The ground state's two gaps alone don't show whether spin–orbit coupling has inverted the bands."], "caution": "The crystal's structure or ground state is in some doubt; see the notes after the results.", "structure": {"cell": {"a": 19.728, "b": 6.582, "c": 12.894}, "sites": [["Ca", "8f", 0, 0.1981, 0.1411], ["Ca", "16g", 0.1768, 0.2056, 0.8733], ["Ga", "8d", 0.4111, 0, 0], ["Sb", "8f", 0, 0.2179, 0.3859], ["Sb", "16g", 0.1626, 0.2263, 0.6274]], "relaxed_in": "r²SCAN+rVV10", "starting_structure": "a calculated one from the Alexandria database"}, "values": {"filled_shells": {"Ga 4s": {"electrons_per_atom": 1.2, "centre_eV": -7.56, "lower_mark_eV": -10.9, "upper_mark_eV": -4.8}, "Ga 4p": {"electrons_per_atom": 2.3, "centre_eV": null, "lower_mark_eV": null, "upper_mark_eV": -1.9}, "Sb 5s": {"electrons_per_atom": 1.7, "centre_eV": -8.88, "lower_mark_eV": -10.3, "upper_mark_eV": -5.4}, "Sb 5p": {"electrons_per_atom": 4.4, "centre_eV": -1.95, "lower_mark_eV": -4.2, "upper_mark_eV": -0.8}}, "shares_within_0.3_eV_of_the_valence_band_top_percent": {"Sb 5p": 86, "Ca 3d": 9, "Ga 4p": 2, "the rest": 2}, "shares_within_0.3_eV_of_the_conduction_band_bottom_percent": {"Ca 3d": 46, "Sb 5p": 28, "Ga 4s": 14, "Ga 4p": 2, "Sb 5s": 1, "the rest": 10}, "shares_of_the_highest_filled_state_percent": {"Sb 5p": 93, "Ca 3d": 4, "the rest": 3}, "shares_of_the_lowest_empty_state_percent": {"Ca 3d": 49, "Sb 5p": 26, "Ga 4s": 14, "Sb 5s": 1, "the rest": 10}}, "ground_state": {"method": "r²SCAN+rVV10", "program": "our DFT code", "energy_above_hull_meV_per_atom": 16, "magnetic_order": "none"}, "notes_on_the_results": {"notes": ["Part of Ga 4p lies far down, among the s bands, which pull its lower mark down to −9.3 eV, and can pull its centre too, which comes out at −4.63 eV, so neither is given as a value.", "The remaining notes are on the crystal's structure and ground state.", "Another structure of this formula, one built by analogy with a form of Ca₃AlSb₃, in space group Pnma, lies 14 meV per atom below the crystal.", "In r²SCAN+rVV10, a gap as narrow as this crystal's is often half the real one, or less."]}, "run_times": {"this_property": ["Our DFT code, r²SCAN+rVV10 single point with density of states, 2 runs (28 atoms, 75 k-points, 405-point k-mesh for the density of states): 3.1 min each on 16 vCPUs (AMD EPYC).", "Of these, the runs added for the analysis of the shells (methods run: r²SCAN+rVV10) used 50 vCPU-minutes.", "Of these, the runs added for the analysis of the band edges (methods run: r²SCAN+rVV10) used 49 vCPU-minutes.", "A calculation may also rest on runs that weren't added for it."]}}